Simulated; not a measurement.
{"what": "The passage of one Fe atom through monolayer 1H-MoTe₂ with one Mo vacancy.", "series": ["Metals through monolayer 1H-MoTe₂ with one Mo vacancy (the metal changes)", "Fe through openings in monolayer 1H-MoTe₂ (the opening changes)", "Fe through sheets with one metal vacancy (the sheet changes)"], "method": "Plane-wave PAW DFT in our DFT code, with a smooth cutoff about 510 eV, Gaussian smearing of 0.01 eV, a dipole correction and a search for lower electronic states at each minimum and top. Structures, and every value that names no other method, are from r²SCAN+rVV10 on Γ alone, at its own lattice constant. The values of HSE06+rVV10, rev-vdW-DF2, RPBE are single points at those structures, and not their own minima or saddles. HSE06's rVV10 has our DFT code's own fitted damping. RPBE has no dispersion. Each value under energies includes the change that r²SCAN+rVV10 gave on a Γ-centred 3×3 k-mesh. The periodic cell is neutral, with one guest, and the sheet free-standing, with no substrate, metal film or field. Energies are static, with no zero-point or thermal terms, and with collinear spin and no spin–orbit coupling.", "search": "The learned potential PET-MAD-S 1.6 proposed the structures: it dropped the atom on up to ten spots of each face (or of one, where they're alike) and put it at 16 random places in the sheet, all within 2.6 Å of the defect's middle. The minima and tops given here were then relaxed in r²SCAN+rVV10, with every atom free and the cell fixed, the tops by a climbing elastic band. The atom was also dropped into the widest channel, and straight over the potential's best landing, in r²SCAN+rVV10 itself. The path is the lowest over all those hops, which may be joined through copies by symmetry. Hops that looked far lower than the highest weren't climbed. No path was tried on which the atom stays behind in place of one of the sheet's, so a lower route may exist.", "lab_check": "The barriers are unchecked, as we found no measured one for a metal's passage through a known opening. Against related measurements, mostly on supported sheets or bulk crystals, r²SCAN+rVV10 missed two of our marks. Taking a top under the free atom's energy plus 0.3 eV as passable, it gave 4 of 5 reported outcomes (3 of them inferred with DFT's help), but not the only one that was blocked, Au at bilayer silica. For K on graphene it gave a binding 46% (0.46 eV) stronger, and a height just over 7% lower, than those on graphite, against marks of 25% and 7%. It met our marks on 6 bond lengths in graphene's holes (1.2% off on average; 4 are EXAFS fits of N-doped carbon powders) and on adatoms' sites and magnetism (5 of 6 right, but not Co's site).", "known_errors": "The search can miss a lower path or minimum. A second one, with other random starts and twice the effort, moved 5 of 58 random cases' barriers by over 0.1 eV: one down by 0.4 eV (53%), and four up by 8 to 14%. Another learned potential led DFT to a barrier over 0.1 eV lower in 2 of 27 (by 4 to 5%), and to such a deeper minimum in 1 of 28 (by 7% of its binding). Cells about twice as large moved 10 barriers by 0.05 eV on average (1.5% of their mean, but 45% of the smallest), and their binding energies by up to 7%, though the cases that depend most on the k-mesh weren't among them. In 4 cases VASP, on the same structures, differed by up to 0.02 eV in the barrier (at most 8%) and up to 0.13 eV in the binding energy (29% of that one).", "definitions": "A minimum counts if the guest has pulled none of the sheet's atoms from its place and lies within 3.4 Å of the defect's axis, or else only where no other was found. A landing is the lowest such one that an atom dropped from that side relaxed into, which can lie within the sheet, or at which the proposed paths stopped at over 2.3 Å from the middle on that side, if the way from there has the same top. A barrier is the path's top over that landing, so it leaves out the energy to get away again afterwards. The binding energy is the free atom's and the empty sheet's, less that of the deepest minimum that counts, which needn't lie on the path. A height is over the sheet's middle plane, as that lies about the atom. The solid metal is bcc Fe.", "empty_sheet": {"cell": "Te42Mo20", "unstrained_lattice_constant_A": 3.54, "faces_are_alike": true, "widest_straight_channel_radius_to_the_nuclei_A": 2.06, "cell_moment_muB": {"r²SCAN+rVV10": 4.0, "HSE06+rVV10": 4.0, "rev-vdW-DF2": 4.0, "RPBE": 4.0}, "highest_filled_and_lowest_empty_level_from_the_upper_vacuum_eV": {"r²SCAN+rVV10": [-4.87, -4.43], "HSE06+rVV10": [-5.09, -4.28]}, "about": "This is the lowest form that was found from starts near the plain cut. One whose atoms have hopped to other sites could be lower.", "largest_move_as_the_opening_relaxed_A": 0.32}, "free_atom_moment_muB": {"r²SCAN+rVV10": 4.0, "HSE06+rVV10": 4.0, "rev-vdW-DF2": 4.0, "RPBE": 4.0}, "outcome": "From above the atom relaxes as far as it does from below, so no barrier was found on the way in. What holds it back is the depth of its minimum. In r²SCAN+rVV10 the opening holds the atom 5.3 eV more tightly than the perfect sheet does, so getting away costs more than passing.", "energies": {"barrier_from_above_eV": {"r²SCAN+rVV10": 0.0}, "binding_energy_eV": {"r²SCAN+rVV10": 6.84, "HSE06+rVV10": 5.87, "rev-vdW-DF2": 7.31, "RPBE": 6.45}, "deepest_minimum_over_the_solid_metal_eV": {"r²SCAN+rVV10": -1.96}, "deepest_minimum_over_an_adatom_on_the_perfect_sheet_eV": {"r²SCAN+rVV10": -5.3, "HSE06+rVV10": -4.74, "rev-vdW-DF2": -5.83, "RPBE": -5.47}}, "agreement": {"binding_energy": "The 4 functionals span 1.44 eV (21% of r²SCAN+rVV10's value), and agree on the sign."}, "landing_from_above": {"height_A": -0.0, "nearest_neighbours_A": {"Te": [2.6, 2.6, 2.6, 2.61, 2.65, 2.65]}, "guest_hirshfeld_moment_muB": 2.25, "guest_bader_charge_e": 0.44, "largest_move_of_a_sheet_atom_A": 0.23, "cell_moment_muB": {"r²SCAN+rVV10": 2.0, "HSE06+rVV10": 2.0, "rev-vdW-DF2": 2.0, "RPBE": 2.0}, "highest_filled_and_lowest_empty_level_from_the_upper_vacuum_eV": {"r²SCAN+rVV10": [-4.75, -4.35], "HSE06+rVV10": [-5.09, -4.25]}}, "structures": {"about": "Cartesian positions in Å, from r²SCAN+rVV10, of the guest and of 24 of the sheet's atoms about its way.", "cell": [[15.928, 3.065, 0.0], [-10.619, 12.261, 0.0], [0.0, 0.0, 18.0]], "empty": ["Te 1.80 -1.00 1.67", "Te 1.80 -1.00 -1.67", "Mo -1.86 3.22 0.00", "Te 0.00 1.91 1.51", "Te 0.00 1.90 -1.51", "Mo 3.71 -0.03 0.00", "Te 5.37 -1.05 1.85", "Te 5.37 -1.05 -1.85", "Mo 1.85 3.23 0.00", "Te 3.54 2.03 1.79", "Te 3.54 2.03 -1.79", "Te 1.76 5.15 1.86", "Te 1.76 5.15 -1.86", "Mo -1.83 -3.14 0.00", "Te 0.00 -4.06 1.80", "Te 0.00 -4.06 -1.80", "Mo -3.72 -0.03 0.00", "Te -1.80 -1.00 1.67", "Te -1.80 -1.00 -1.67", "Te -3.55 2.03 1.79", "Te -3.55 2.03 -1.79", "Mo 1.83 -3.14 0.00", "Te 3.58 -4.09 1.83", "Te 3.57 -4.09 -1.83"], "landing_from_above": ["Fe 0.12 0.07 0.00", "Te 1.76 -1.03 1.71", "Te 1.76 -1.03 -1.70", "Mo -1.86 3.13 0.00", "Te -0.02 2.04 1.70", "Te -0.02 2.04 -1.70", "Mo 3.62 -0.02 0.00", "Te 5.33 -1.03 1.83", "Te 5.33 -1.03 -1.83", "Mo 1.79 3.14 0.00", "Te 3.53 2.04 1.79", "Te 3.53 2.04 -1.79", "Te 1.76 5.13 1.83", "Te 1.76 5.13 -1.83", "Mo -1.78 -3.16 0.00", "Te 0.00 -4.12 1.82", "Te 0.00 -4.12 -1.81", "Mo -3.62 0.05 0.00", "Te -1.67 -0.97 1.64", "Te -1.68 -0.97 -1.64", "Te -3.56 2.06 1.82", "Te -3.56 2.06 -1.82", "Mo 1.78 -3.17 0.00", "Te 3.56 -4.10 1.82", "Te 3.56 -4.10 -1.82"]}, "run_times": ["relaxation with r²SCAN+rVV10 in our DFT code (3 atoms): 9 s on 8 vCPUs (AMD EPYC).", "starting structures, relaxed by the learned potential PET-MAD-S 1.6 (62 atoms): 40 s on 4 vCPUs (AMD EPYC).", "r²SCAN+rVV10 relaxations in our DFT code, with searches for lower electronic states, 28 runs (62 to 63 atoms): 270 to 3,438 s each on 16 vCPUs (AMD EPYC, AMD EPYC 9755, Intel Xeon).", "a search for resting places and paths, by the learned potential PET-MAD-S 1.6 (63 atoms): 110 s on 8 vCPUs (AMD EPYC).", "single points in our DFT code, with searches for lower electronic states, by r²SCAN+rVV10, rev-vdW-DF2, RPBE, 3 runs (1 to 63 atoms): 396 to 2,577 s each on 16 vCPUs (AMD EPYC).", "HSE06+rVV10 single point in our DFT code, started from r²SCAN+rVV10's, with searches for lower electronic states (63 atoms): 136 s on one H100.", "HSE06+rVV10 single point in our DFT code, started from r²SCAN+rVV10's, with searches for lower electronic states (1 atoms): 28 s on one H200.", "HSE06+rVV10 single point in our DFT code, started from r²SCAN+rVV10's, with searches for lower electronic states (62 atoms): 4,788 s on 16 vCPUs (AMD EPYC).", "r²SCAN+rVV10 relaxation of the solid metal in our DFT code (1 atoms): 9 s on 8 vCPUs (AMD EPYC)."]}